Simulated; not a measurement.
{"material": "amorphous SiO₂/largely crystalline HfO₂ with an oxide layer of 50% Ca and 50% La", "family": "dipole layers between amorphous silica and largely crystalline hafnia", "design": {"dopant": "Ca", "codopant": "La", "share": 50}, "added_cations_1e14_per_cm2": {"Ca": 3.63, "La": 3.63}, "method": "Learned potentials made this structure. NEP89 quenched the two films, and PET-MAD relaxed them, and then, with every mass set to 25 u, melted the middle of the stack at 5000 K, held it at 3200 K for 4.5 ps, cooled it to 1400 K in 9 ps and then to 100 K, and relaxed it. r²SCAN at 500 eV (PAW, Γ point, dipole correction) then relaxed it for up to 12 steps, towards 0.12 eV/Å. Atoms tagged 0 stayed where the potentials put them, and those tagged 2 moved as one body. The undoped stacks' and crystalline oxides' values were calculated beforehand in the DFT code, with the same PAW files. A threshold shift is the vacuum step of a blank, which is the same stack with a layer of HfO₂, less this stack's.", "check_against_measurements": "This method missed its check: for six elements, differences between mean shifts were 0.32 V off, where 0.25 was allowed and predicting no change gives 0.44. That supports a large change's direction, and not its size. The other quantities are unchecked. No measured shift was compared for Ca.", "limits": "There is no silicon channel, gate metal or fixed charge, and the layer was put at the interface by hand. The potentials have no explicit long-range electrostatics. PET-MAD's energies favour large dipoles more than r²SCAN's do, so it probably exaggerates differences between layers. The slab's free faces can set its gap. The melt's height is fixed by an assumed volume for each oxide, which the added thickness mostly repeats.", "note": "This is one small glass. Its step scatters from glass to glass by 0.6 to 1.2 V, depending on the layer, so only the mean of many is a prediction. A state's shares are as the DFT code divides it among the atoms, and another division would give other shares.", "zero_of_the_shifts": "The blank only adds HfO₂ to HfO₂, which should shift nothing, yet its vacuum step lies 0.26 ± 0.05 V from that of the stack with no layer, for an unknown cause. So the zero of these shifts is unsure by about that much, and those from the blank were mostly more negative than the measured ones.", "threshold_shift_of_all_cells_V": {"mean": -0.722, "standard_error": 0.076, "cells": 127, "mean_from_the_stack_with_no_layer": -0.454}, "r2SCAN": {"vacuum_step_hafnia_less_silica_eV": -0.373, "slab_gap_eV": 3.911, "highest_filled_state_shares": {"Si": 0.03, "O": 0.95, "Hf": 0.0, "La": 0.0, "Ca": 0.02}, "lowest_empty_state_shares": {"Si": 0.06, "O": 0.47, "Hf": 0.02, "La": 0.31, "Ca": 0.14}, "threshold_shift_V": -1.719, "largest_force_left_eV_per_angstrom": 0.064, "dopants": {"Ca": {"effective_coordination_number": 4.5, "oxygen_bond_angstrom": 2.305, "share_of_its_oxygens_on_Si": 0.6, "share_of_its_oxygens_on_Hf": 0.4}, "La": {"effective_coordination_number": 5.56, "oxygen_bond_angstrom": 2.431, "share_of_its_oxygens_on_Si": 0.57, "share_of_its_oxygens_on_Hf": 0.57}}, "Si_O_Si_bridges": 40, "oxygens_on_one_Si": 16, "O_O_bonds": 0}, "structure_from_the_learned_potentials": {"cell_angstrom": [10.5, 10.5, 29.0], "elements": "Si O Si Si Si O O O O Si O O Si O O O O O Si O O Si O O Si Si O Si O Si O O O O Si O O Si O Si O O O Si Si O Si Si Si O Si O O O Si O O O O O O O O Si O O O O O Si O O O Hf Hf Hf Hf Hf Hf O Hf O Hf O O O O O Hf Hf O O O O Hf O O O Hf O O O O O Hf O O O O Hf Hf Hf Hf O O O O O O O O Hf O Hf O O O Hf O O O O Hf O O O O Hf O Hf O O Hf O O O O O O La O O Ca O Ca Ca Ca O O La La La", "tags": "111101100011101111100011001001100010010001111001001111000110010000110111121221211111212122211222211112121211212212112211112112211122112222221222111111111111111111", "positions_angstrom": [[8.744, 7.168, 11.972], [8.437, 7.848, 13.443], [5.996, 6.354, 10.915], [2.659, 7.899, 9.336], [8.864, 7.868, 6.325], [10.413, 2.724, 12.235], [1.903, 7.45, 10.698], [5.533, 2.681, 6.662], [7.373, 4.471, 6.022], [2.384, 2.802, 8.878], [0.104, 7.098, 14.722], [9.374, 4.065, 10.273], [2.486, 2.83, 15.212], [10.433, 10.126, 8.553], [5.541, 0.354, 10.446], [8.424, 1.086, 9.741], [8.797, 7.96, 10.532], [3.297, 1.639, 9.644], [7.828, 7.449, 9.326], [9.747, 3.645, 5.374], [7.304, 3.575, 8.467], [9.928, 2.061, 5.754], [1.645, 1.923, 16.273], [10.252, 6.612, 12.112], [4.35, 5.27, 8.782], [6.373, 3.944, 7.173], [3.432, 9.369, 9.562], [0.784, 9.171, 7.541], [3.167, 4.187, 8.663], [1.333, 6.361, 11.764], [1.297, 4.845, 11.225], [6.188, 0.344, 5.644], [8.029, 0.079, 7.489], [1.421, 7.861, 8.227], [0.275, 3.582, 10.955], [2.064, 2.247, 7.415], [4.922, 0.519, 7.996], [8.076, 3.607, 16.072], [10.311, 8.581, 6.404], [8.949, 4.845, 6.155], [3.718, 6.763, 8.862], [2.396, 6.499, 12.986], [7.332, 6.232, 11.922], [8.534, 4.482, 8.998], [4.26, 0.345, 9.434], [1.906, 10.106, 6.858], [2.13, 1.106, 6.281], [7.246, 0.967, 10.99], [5.07, 1.144, 6.496], [5.334, 5.141, 7.514], [3.938, 6.982, 13.271], [4.824, 7.002, 11.847], [6.822, 2.251, 11.835], [7.779, 5.844, 9.414], [7.746, 10.481, 5.883], [3.649, 1.097, 5.698], [9.071, 6.394, 5.65], [5.273, 5.122, 10.15], [8.769, 2.152, 15.826], [9.815, 1.931, 7.383], [0.899, 1.515, 5.283], [6.698, 3.865, 15.256], [9.45, 4.824, 7.712], [9.256, 0.728, 8.322], [8.181, 7.773, 7.81], [7.981, 8.925, 5.444], [2.233, 2.083, 13.809], [7.532, 10.214, 11.949], [8.751, 1.072, 5.166], [9.497, 8.231, 14.714], [6.315, 7.692, 9.95], [1.04, 2.827, 9.738], [1.911, 9.047, 19.946], [7.099, 9.16, 23.405], [5.386, 7.576, 18.466], [8.849, 6.575, 22.306], [5.346, 1.324, 22.303], [3.617, 4.776, 19.695], [5.346, 6.573, 22.307], [10.38, 6.12, 18.011], [7.101, 4.963, 19.666], [0.013, 0.939, 18.237], [8.982, 2.274, 18.592], [3.6, 8.787, 18.055], [1.845, 10.454, 23.774], [8.815, 3.778, 19.968], [0.102, 5.167, 21.826], [1.752, 6.291, 20.062], [0.098, 9.162, 23.406], [1.846, 6.574, 22.31], [0.094, 10.416, 21.821], [1.839, 1.06, 20.13], [3.283, 3.666, 17.952], [3.595, 10.411, 21.819], [0.098, 3.91, 23.407], [7.098, 2.437, 22.015], [1.845, 2.76, 23.831], [5.488, 6.305, 20.187], [0.425, 5.676, 16.056], [4.692, 5.912, 14.206], [8.865, 6.352, 20.112], [8.848, 8.011, 23.833], [1.812, 3.741, 19.955], [5.346, 10.452, 23.776], [8.824, 7.636, 18.473], [0.098, 7.692, 22.015], [1.701, 4.321, 15.324], [7.342, 1.028, 18.112], [8.845, 10.453, 23.78], [3.63, 10.228, 19.682], [8.848, 1.324, 22.305], [3.598, 9.16, 23.404], [0.143, 10.084, 19.731], [1.847, 8.014, 23.834], [5.359, 1.02, 20.12], [5.35, 7.526, 16.378], [7.099, 10.41, 21.82], [3.596, 7.686, 22.018], [5.348, 9.026, 19.897], [0.128, 8.634, 18.184], [7.122, 6.298, 18.098], [7.04, 10.252, 19.737], [0.097, 2.444, 22.012], [1.78, 2.255, 18.381], [3.75, 6.255, 18.358], [7.098, 7.687, 22.016], [8.844, 5.202, 23.777], [1.93, 7.575, 18.462], [8.826, 1.069, 20.22], [0.089, 3.514, 18.086], [5.347, 2.76, 23.83], [3.593, 5.159, 21.824], [0.103, 4.878, 19.696], [3.45, 0.943, 18.074], [7.095, 5.161, 21.822], [3.596, 2.437, 22.016], [5.345, 5.201, 23.78], [3.596, 3.908, 23.407], [8.849, 2.761, 23.833], [1.844, 1.326, 22.302], [1.974, 6.855, 16.55], [5.348, 8.011, 23.83], [7.097, 3.908, 23.405], [1.847, 5.203, 23.786], [5.699, 0.565, 15.514], [7.127, 8.904, 18.089], [8.54, 7.969, 16.038], [7.627, 3.633, 17.664], [9.007, 4.886, 15.694], [0.053, 1.536, 14.101], [4.061, 3.112, 15.442], [4.106, 8.521, 13.729], [5.635, 2.46, 13.807], [8.828, 9.054, 19.927], [3.652, 5.391, 16.212], [5.601, 9.229, 11.999], [4.059, 9.4, 15.844], [5.445, 3.832, 19.467], [9.79, 9.807, 14.64], [7.707, 10.35, 16.14], [6.838, 6.348, 15.209], [5.227, 2.321, 17.556]]}, "structure_after_r2SCAN": {"cell_angstrom": [10.5, 10.5, 29.0], "elements": "Si O Si Si Si O O O O Si O O Si O O O O O Si O O Si O O Si Si O Si O Si O O O O Si O O Si O Si O O O Si Si O Si Si Si O Si O O O Si O O O O O O O O Si O O O O O Si O O O Hf Hf Hf Hf Hf Hf O Hf O Hf O O O O O Hf Hf O O O O Hf O O O Hf O O O O O Hf O O O O Hf Hf Hf Hf O O O O O O O O Hf O Hf O O O Hf O O O O Hf O O O O Hf O Hf O O Hf O O O O O O La O O Ca O Ca Ca Ca O O La La La", "tags": "111101100011101111100011001001100010010001111001001111000110010000110111121221211111212122211222211112121211212212112211112112211122112222221222111111111111111111", "positions_angstrom": [[8.804, 7.214, 11.912], [8.629, 7.925, 13.378], [5.997, 6.425, 10.879], [2.667, 7.909, 9.328], [8.864, 7.868, 6.325], [10.519, 2.767, 12.236], [1.906, 7.49, 10.687], [5.533, 2.681, 6.662], [7.373, 4.471, 6.022], [2.384, 2.802, 8.878], [0.448, 7.233, 14.477], [9.384, 4.044, 10.273], [2.873, 2.953, 14.976], [10.433, 10.126, 8.553], [5.552, 0.385, 10.416], [8.45, 1.074, 9.726], [8.833, 8.021, 10.487], [3.295, 1.644, 9.645], [7.853, 7.458, 9.32], [9.747, 3.645, 5.374], [7.304, 3.575, 8.467], [9.928, 2.061, 5.754], [2.037, 2.01, 16.015], [10.271, 6.556, 12.004], [4.35, 5.27, 8.782], [6.373, 3.944, 7.173], [3.43, 9.383, 9.551], [0.784, 9.171, 7.541], [3.167, 4.187, 8.663], [1.377, 6.347, 11.715], [1.354, 4.851, 11.126], [6.188, 0.344, 5.644], [8.029, 0.079, 7.489], [1.421, 7.861, 8.227], [0.31, 3.598, 10.926], [2.064, 2.247, 7.415], [4.922, 0.519, 7.996], [8.443, 3.7, 15.819], [10.311, 8.581, 6.404], [8.949, 4.845, 6.155], [3.718, 6.763, 8.862], [2.481, 6.444, 12.902], [7.332, 6.364, 11.924], [8.54, 4.474, 9.009], [4.259, 0.355, 9.43], [1.906, 10.106, 6.858], [2.13, 1.106, 6.281], [7.254, 0.991, 10.938], [5.07, 1.144, 6.496], [5.334, 5.141, 7.514], [3.985, 7.029, 13.191], [4.799, 7.113, 11.729], [6.878, 2.351, 11.648], [7.822, 5.853, 9.444], [7.746, 10.481, 5.883], [3.649, 1.097, 5.698], [9.071, 6.394, 5.65], [5.293, 5.157, 10.141], [9.139, 2.23, 15.63], [9.815, 1.931, 7.383], [0.899, 1.515, 5.283], [7.059, 3.936, 15.012], [9.45, 4.824, 7.712], [9.256, 0.728, 8.322], [8.181, 7.773, 7.81], [7.981, 8.925, 5.444], [2.66, 2.212, 13.564], [7.494, 10.266, 11.944], [8.751, 1.072, 5.166], [9.796, 8.304, 14.56], [6.337, 7.724, 9.882], [1.023, 2.814, 9.699], [2.282, 9.13, 19.71], [7.491, 9.253, 23.142], [5.766, 7.688, 18.232], [9.241, 6.669, 22.043], [5.739, 1.417, 22.041], [3.984, 4.871, 19.461], [5.739, 6.667, 22.044], [10.757, 6.2, 17.753], [7.494, 5.06, 19.404], [0.413, 1.023, 17.979], [9.365, 2.354, 18.306], [3.966, 8.867, 17.847], [2.238, 10.548, 23.512], [9.197, 3.856, 19.698], [0.494, 5.26, 21.564], [2.133, 6.367, 19.812], [0.49, 9.256, 23.143], [2.239, 6.667, 22.048], [0.486, 10.51, 21.559], [2.233, 1.148, 19.876], [3.654, 3.756, 17.74], [3.988, 10.505, 21.557], [0.49, 4.004, 23.145], [7.491, 2.53, 21.753], [2.237, 2.854, 23.568], [5.892, 6.414, 19.93], [0.786, 5.792, 15.808], [4.886, 6.021, 14.051], [9.241, 6.435, 19.843], [9.241, 8.105, 23.57], [2.182, 3.82, 19.724], [5.739, 10.546, 23.514], [9.201, 7.726, 18.212], [0.491, 7.786, 21.753], [2.06, 4.416, 15.116], [7.714, 1.108, 17.841], [9.238, 10.546, 23.518], [4.002, 10.315, 19.436], [9.241, 1.418, 22.043], [3.99, 9.253, 23.141], [0.514, 10.171, 19.474], [2.24, 8.107, 23.572], [5.739, 1.128, 19.832], [5.736, 7.727, 16.124], [7.492, 10.503, 21.557], [3.989, 7.78, 21.756], [5.726, 9.127, 19.666], [0.511, 8.721, 17.938], [7.476, 6.386, 17.821], [7.424, 10.347, 19.482], [0.489, 2.538, 21.75], [2.161, 2.338, 18.145], [4.13, 6.352, 18.127], [7.491, 7.78, 21.754], [9.237, 5.296, 23.515], [2.3, 7.66, 18.237], [9.218, 1.159, 19.945], [0.481, 3.592, 17.836], [5.74, 2.854, 23.567], [3.986, 5.253, 21.561], [0.475, 4.951, 19.442], [3.815, 1.008, 17.803], [7.487, 5.254, 21.559], [3.989, 2.531, 21.754], [5.738, 5.295, 23.517], [3.988, 4.002, 23.145], [9.241, 2.854, 23.57], [2.237, 1.419, 22.039], [2.343, 6.96, 16.306], [5.74, 8.105, 23.568], [7.49, 4.002, 23.143], [2.24, 5.297, 23.524], [5.952, 0.621, 15.239], [7.488, 8.997, 17.865], [8.913, 8.01, 15.907], [8.002, 3.736, 17.414], [9.384, 4.968, 15.433], [0.474, 1.554, 14.046], [4.426, 3.241, 15.276], [4.063, 8.58, 13.632], [5.857, 2.516, 13.64], [9.206, 9.142, 19.668], [3.992, 5.459, 16.052], [5.553, 9.309, 11.992], [4.271, 9.527, 15.686], [5.825, 3.948, 19.225], [10.057, 9.88, 14.463], [7.92, 10.389, 15.868], [7.13, 6.411, 15.011], [5.604, 2.418, 17.382]]}, "run_times": ["melt and quench of 2 cells with the learned potential PET-MAD, 64 runs (162 atoms): 2,109 to 5,651 s each on 4 vCPUs (AMD EPYC, Intel Xeon).", "r²SCAN relaxation, 128 runs (162 atoms): 99 to 1,797 s each on 16 vCPUs (AMD EPYC, Intel Xeon).", "HSE06 single point, 4 runs (162 atoms): 420 to 709 s each on 16 vCPUs (AMD EPYC)."]}